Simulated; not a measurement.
{"fragment": "SiClF3", "formula": "SiClF3", "face": "CoSi₂(111)", "about": "Part of a network of reactions for the thermal atomic layer deposition of CoSi2 on itself. The slab was cut from the crystal at rev-vdW-DF2's lattice (a = 5.349 Å), and is 10.7 Å thick, with its lowest 50% of atoms held and Si outermost. In rev-vdW-DF2 it had the lowest surface energy of 18 endings of 9 low-index faces that aren't polar, each in its smallest cell, at chemical potentials midway between those of the film's equilibria with its two neighbouring solids. In rev-vdW-DF2's tests of this slab with Cl, CO and an adatom, a finer k-mesh than the energies' moved an energy of adsorption by up to 0.02 eV (1.6%), a wider cell (where the site was the same) by 0.01 eV (1.2%), and more held layers by 0.09 eV (7.5%), where the percentages are of those energies' mean size.", "method": "Plane-wave PAW DFT. rev-vdW-DF2 made the structures and vibrations, from starts that learned potentials proposed, and r²SCAN+rVV10, optB88-vdW and RPBE are single points on those structures. optB88-vdW is close kin to rev-vdW-DF2, so their agreement shows little, and RPBE has no dispersion, so it binds large fragments too weakly. A star marks what is adsorbed. Each fragment is alone in its cell on a clean face, where a film that grows is crowded and rough. Energies are electronic, with no zero-point energy unless they say so. The slab is Co36Si72, with its lowest 54 atoms held, in a cell of 1.12 nm² by 30 Å, with a dipole correction. Its k-mesh is 2×2 shifted for structures and 3×3 shifted for energies, which are extrapolated from a Gaussian smearing of 0.2 eV. Each energy had a search for lower electronic states. rev-vdW-DF2's also tested for a magnet, and the other methods have spin only where it found one. Free molecules and solids were relaxed in rev-vdW-DF2 too, in cells and meshes of their own, and each method has one cutoff for them and the slab. Atoms count as bonded within 1.22 times the sum of their covalent radii plus 0.1 Å, and hollows of different stacking aren't told apart. Wavenumbers are with the slab held still, so by the reduced mass the stretch of a bond to one of its atoms is too low, by up to about half where that atom is much the lighter.", "search": "The learned potential PET-MAD relaxed 112 starts, which were made by bringing the free molecule down onto the face, so a form that lies behind a barrier isn't among them. It then tried 96 changes to the lowest. Another learned potential relaxed 144 more starts. DFT relaxed 5 of the proposed structures.", "known_errors": ["Against 9 binding energies of H, O and small molecules on Ru, Rh and Ir, derived from measurements, the mean absolute error was 0.33 eV (29% of the mean size) in rev-vdW-DF2, 0.49 (43%) in r²SCAN+rVV10, 0.33 (29%) in optB88-vdW and 0.29 (25%) in RPBE. In rev-vdW-DF2, all of them were too strong. RPBE's error is mostly that of NH₃ and two alkanes, which it binds too weakly or not at all. In rev-vdW-DF2, 7 differences between them of over 0.2 eV (0.61 on average) were 25% off, and 100% had the right sign. So rev-vdW-DF2 missed our pass mark (0.2 eV and 25%, with differences under 50% off and 85% right in sign). Trends between faces are barely tested. No measured case had a halogen, a precursor or a large ligand, or was on Mo or a compound.", "A random 75 early fragments were searched again, about three times as hard and from another seed. In rev-vdW-DF2 that found a state over 0.1 eV lower (3% of a mean formation energy) in 6 of them, by at most 0.8 eV. The larger ones among them had had about 50 to 65 starts on PET-MAD, where later ones have 112."], "adsorption_energy_eV": {"reaction": "SiClF3(g) → SiClF3*", "rev-vdW-DF2": -0.26, "r²SCAN+rVV10": -0.29, "optB88-vdW": -0.34, "RPBE": 0.12, "range": "0.46 eV, 182% of their mean size (0.08 eV without RPBE)", "signs": "differ, but only by RPBE's"}, "formation_energy_eV": {"reaction": "3 HF(g) + SiH4(g) + HCl(g) → SiClF3* + 4 H2(g)", "rev-vdW-DF2": -4.9, "r²SCAN+rVV10": -5.27, "optB88-vdW": -5.16, "RPBE": -4.04, "range": "1.23 eV, 25% of their mean size (0.37 eV without RPBE)", "signs": "agree"}, "desorption": {"about": "Whole, by detailed balance with an ideal gas, assuming that every collision sticks with no barrier, on 15 sites a nm². It may react sooner. The adsorbate's atoms vibrate harmonically on a rigid slab, with imaginary modes and those under 50 cm⁻¹ raised to that, which understates the entropy of what is loosely bound.", "°C": [200, 300, 400], "rev-vdW-DF2_zero_point_change_on_adsorbing_eV": 0.02, "free_energy_of_adsorption_at_10_Pa_eV": {"rev-vdW-DF2": [0.9, 1.13, 1.35], "r²SCAN+rVV10": [0.87, 1.09, 1.32], "optB88-vdW": [0.82, 1.04, 1.27]}, "log10_rate_constant_per_s": {"rev-vdW-DF2": [13.5, 13.8, 13.9], "r²SCAN+rVV10": [13.1, 13.4, 13.7], "optB88-vdW": [12.6, 13.0, 13.3], "range": [0.9, 0.8, 0.6]}, "unbound_at_this_structure_or_too_weakly_bound_for_a_rate_in": ["RPBE"]}, "in_rev-vdW-DF2": {"bonded": "no bond to the slab", "bonds_to_the_slab_Å": "none, and the nearest contact is 3.67 Å", "own_bonds_Å": {"F1–Si2": 1.58, "Si2–F3": 1.58, "Si2–F4": 1.58, "Si2–Cl5": 2.01}, "bader_charge_e": -0.05, "bader_charges_e": {"F1": -0.85, "Si2": 3.22, "F3": -0.83, "F4": -0.85, "Cl5": -0.74}, "work_function_eV": {"clean": 5.15, "with_it": 5.16}, "largest_move_of_a_slab_atom_Å": 0.01, "wavenumbers_cm-1": "11 12 19 35 39 40 208 209 319 327 329 558 831 955 961", "poses_and_their_eV_above_it_on_the_structures_mesh": [["no bond to the slab", 0.0], ["no bond to the slab", 0.05]], "structure_Å": "F1 0.00 0.00 3.13; Si2 -1.28 -0.69 3.74; F3 -1.28 -0.44 5.30; F4 -2.57 0.00 3.13; Cl5 -1.29 -2.66 3.35"}, "run_times": ["a search for a fragment's poses with the learned potential PET-MAD (113 atoms): 843 s on 16 vCPUs (Intel Xeon).", "relaxations with a learned potential, and not DFT (113 atoms): 6 s on one shared H100.", "rev-vdW-DF2 relaxation of a slab, 6 runs (108 to 113 atoms): 32 to 596 s each on 16 vCPUs (AMD EPYC, Intel Xeon).", "rev-vdW-DF2 single point on a slab, with a search for lower electronic states, 3 runs (108 to 113 atoms): 27 to 426 s each on 16 vCPUs (AMD EPYC).", "r²SCAN+rVV10 single point on a slab, with a search for lower electronic states, 2 runs (108 to 113 atoms): 159 to 193 s each on 16 vCPUs (AMD EPYC).", "optB88-vdW single point on a slab, with a search for lower electronic states, 2 runs (108 to 113 atoms): 43 to 224 s each on 16 vCPUs (AMD EPYC, Intel Xeon).", "RPBE single point on a slab, with a search for lower electronic states, 2 runs (108 to 113 atoms): 38 to 41 s each on 16 vCPUs (AMD EPYC).", "rev-vdW-DF2 force constants of an adsorbate by finite differences in the DFT code (113 atoms): 937 s on 16 vCPUs (Intel Xeon)."]}